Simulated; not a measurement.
{"step": "CH3I* → CH3* + I*", "face": "tetragonal MoSi₂(112)", "about": "Part of a network of reactions for the thermal atomic layer deposition of MoSi2 on itself. The slab was cut from the crystal at rev-vdW-DF2's lattice (a = 3.215, c = 7.867 Å), and is 8.3 Å thick, with its lowest 57% of atoms held and Si outermost. In rev-vdW-DF2 it had the lowest surface energy of 19 endings of 9 low-index faces that aren't polar, each in its smallest cell, at chemical potentials midway between those of the film's equilibria with its two neighbouring solids. In rev-vdW-DF2's tests of this slab with Cl, CO and an adatom, a finer k-mesh than the energies' moved an energy of adsorption by up to 0.02 eV (1.8%), a wider cell (where the site was the same) by 0.03 eV (2.3%), and more held layers by 0.09 eV (7.4%), where the percentages are of those energies' mean size. Its outer atoms shift off their symmetric places, in patterns that lie within 0.02 eV a cell of one another. The film is taken to be this form of the crystal, though it may grow in another, or be amorphous.", "method": "Plane-wave PAW DFT in our DFT code. rev-vdW-DF2 made the structures and vibrations, from starts that learned potentials proposed, and r²SCAN+rVV10, optB88-vdW and RPBE are single points on those structures. optB88-vdW is close kin to rev-vdW-DF2, so their agreement shows little, and RPBE has no dispersion, so it binds large fragments too weakly. A star marks what is adsorbed. Each fragment is alone in its cell on a clean face, where a film that grows is crowded and rough. Energies are electronic, with no zero-point energy unless they say so. The slab is Mo24Si60, with its lowest 48 atoms held, in a cell of 1.24 nm² by 25 Å, with a dipole correction. Its k-mesh is 2×2 shifted for structures and 3×3 for energies, which are extrapolated from a Gaussian smearing of 0.2 eV. Each energy had a search for lower electronic states. rev-vdW-DF2's also tested for a magnet, and the other methods have spin only where it found one. Wavenumbers are with the slab held still, so by the reduced mass the stretch of a bond to one of its atoms is too low, by up to about half where that atom is much the lighter. Reactants and products are each at their lowest found, and apart, from runs that aren't among those timed here. Free molecules and solids were relaxed in rev-vdW-DF2 too, in cells and meshes of their own, and each method has one cutoff for them and the slab. Atoms count as bonded within 1.22 times the sum of their covalent radii plus 0.1 Å, and hollows of different stacking aren't told apart.", "search": "The learned potential PET-MAD began 18 scans and 40 guesses with the bonds half made, and refined the lowest, which it also tried at 24 other places. Another learned potential climbed from 32 copies of the lowest tops. DFT tried 4 of the lowest paths, and a lower one may exist. Moves between sites and conformers are taken to be faster than the step. One calculator jumped between all these structures, which is the likely cause of any warning on its trajectory's energy.", "known_errors": ["Against 15 barriers of small molecules on Ru, Rh, Ir and NiAl, derived from measurements (three are those of functionals that match molecular beams, one of them RPBE), the mean absolute error was 0.41 eV (46% of the mean size) in rev-vdW-DF2, 0.50 (55%) in r²SCAN+rVV10, 0.35 (39%) in optB88-vdW and 0.16 (18%) in RPBE. On average rev-vdW-DF2 put the 7 from the gas 0.56 eV (77%) too low, the 5 splittings on the surface 0.29 eV (31%) too low and the 3 recombinations 0.28 eV (22%) too high. In rev-vdW-DF2, 29 differences between them of over 0.2 eV (0.87 on average) were 58% off, and 86% had the right sign. So rev-vdW-DF2 missed our pass mark (0.2 eV and 25%, with differences under 50% off and 85% right in sign). RPBE met it. Trends between faces are barely tested. No measured case had a halogen, a precursor or a large ligand, or was on Mo or a silicide.", "A random 162 steps were searched again on PET-MAD alone, about three times as hard and from another seed. In rev-vdW-DF2 its top was over 0.1 eV lower (about 14% of a typical barrier) in 24, and that much higher in 11. Only 10 of the lower ones were converged saddles that lead to the products, and those were at most 0.5 eV lower.", "As a test of the program alone, VASP made r²SCAN+rVV10 single points on the same structures for 1099 steps of smaller fragments without spin. Its barriers differed from our DFT code's by a mean 0.004 eV (0.6% of their mean size), and by at most 0.03."], "outcome": "The top is a saddle that was converged on DFT's forces, with a negative curvature along its mode. DFT relaxations from its two sides gave the structures before and after it. Those could stop at 0.05 eV/Å, so either may be a shelf and no true minimum.", "top_above_the_reactants_eV": {"rev-vdW-DF2": 0.46, "r²SCAN+rVV10": 0.55, "optB88-vdW": 0.45, "RPBE": 0.57, "range": "0.12 eV, 24% of their mean size (0.10 eV without RPBE)"}, "top_above_the_free_molecule_eV": {"rev-vdW-DF2": -0.07, "r²SCAN+rVV10": -0.03, "optB88-vdW": -0.12, "RPBE": 0.55, "range": "0.67 eV, 348% of their mean size (0.09 eV without RPBE)", "signs": "differ, but only by RPBE's"}, "reaction_energy_eV": {"rev-vdW-DF2": -2.1, "r²SCAN+rVV10": -2.3, "optB88-vdW": -2.12, "RPBE": -2.12, "range": "0.20 eV, 9% of their mean size (0.20 eV without RPBE)", "signs": "agree"}, "rates": {"about": "By transition-state theory, at kT/h over the highest in free energy of the top and the two sides, with no tunnelling, diffusion or count of equivalent paths. Where two fragments meet, a constant is per site, and is to be multiplied by both coverages. The adsorbate's atoms vibrate harmonically on a rigid slab, with imaginary modes and those under 50 cm⁻¹ raised to that, which understates the entropy of what is loosely bound.", "°C": [200, 300, 400], "forward": {"rev-vdW-DF2_zero_point_change_to_the_top_eV": -0.04, "rev-vdW-DF2_prefactor_over_the_top_at_300_°C_per_s": "6.9e+11", "log10_rate_constant_per_s": {"rev-vdW-DF2": [7.3, 8.2, 8.7], "r²SCAN+rVV10": [6.3, 7.3, 8.0], "optB88-vdW": [7.5, 8.3, 8.8], "RPBE": [6.2, 7.2, 7.9], "range": [1.3, 1.1, 0.9], "range_without_RPBE": [1.2, 1.0, 0.8]}}, "backward": {"rev-vdW-DF2_zero_point_change_to_the_top_eV": -0.02, "rev-vdW-DF2_prefactor_over_the_top_at_300_°C_per_s": "7.6e+12", "log10_rate_constant_per_s": {"rev-vdW-DF2": [-14.2, -9.4, -6.1], "r²SCAN+rVV10": [-17.3, -12.0, -8.3], "optB88-vdW": [-14.3, -9.5, -6.2], "RPBE": [-15.5, -10.5, -7.0], "range": [3.1, 2.6, 2.2], "range_without_RPBE": [3.1, 2.6, 2.2]}}, "from_the_gas": {"about": "Of an ideal gas that is trapped at every collision, and then either leaves or takes this step, on 15 sites a nm².", "collisions_per_site_and_s_at_10_Pa": [6800.0, 6200.0, 5700.0], "log10_chance_per_collision": {"rev-vdW-DF2": [-2.4, -2.4, -2.3], "r²SCAN+rVV10": [-2.9, -2.8, -2.7], "optB88-vdW": [-1.9, -2.0, -2.0], "RPBE": [-9.0, -7.8, -7.0], "range": [7.1, 5.8, 5.0], "range_without_RPBE": [1.0, 0.8, 0.7]}}}, "in_rev-vdW-DF2": {"apart": {"CH3I*": "I to 1 Si", "CH3*": "C to 1 Si", "I*": "I to 1 Si"}, "along_the_path": {"before": {"eV_against_the_top_on_the_structures_mesh": -0.4, "parting_C1–I5_Å": 2.16, "bonded": "I to 1 Si"}, "top": {"eV_against_the_top_on_the_structures_mesh": 0.0, "parting_C1–I5_Å": 2.54, "bonded": "I to 1 Si"}, "after": {"eV_against_the_top_on_the_structures_mesh": -2.47, "parting_C1–I5_Å": 4.5, "bonded": "C to 1 Si; I to 1 Si"}}, "at_the_top": {"bonds_to_the_slab_Å": {"I5–Si(s)": [2.73]}, "own_bonds_Å": {"C1–H2": 1.08, "C1–H3": 1.09, "C1–H4": 1.08, "C1–I5": 2.54}, "bader_charge_e": -0.11, "bader_charges_e": {"C1": -0.15, "H2": 0.07, "H3": 0.07, "H4": 0.07, "I5": -0.18}, "work_function_eV": {"clean": 4.58, "with_it": 4.35}, "largest_move_of_a_slab_atom_Å": 0.11, "wavenumbers_cm-1": "338i 28 51 85 116 163 211 697 833 864 1331 1360 3008 3177 3226", "structure_Å": "C1 0.00 0.00 2.33; H2 -0.60 0.72 1.78; H3 -0.37 -0.36 3.29; H4 0.72 -0.61 1.80; I5 1.77 1.78 2.76; Si(s) 2.01 1.94 0.05"}}, "notes": ["No barrier was sought between the gas and its adsorbed state."], "run_times": ["a search for a fragment's poses with the learned potential PET-MAD (89 atoms): 199 s on 16 vCPUs (AMD EPYC).", "a search for a step's saddles with the learned potential PET-MAD (89 atoms): 1,944 s on 16 vCPUs (AMD EPYC).", "rev-vdW-DF2 search for a saddle and its ends in our DFT code, with the learned potential PET-MAD choosing the steps, 2 runs (89 atoms): 448 to 847 s each on 16 vCPUs (AMD EPYC).", "rev-vdW-DF2 relaxation of a slab in our DFT code (84 atoms): 23 s on 16 vCPUs (AMD EPYC).", "rev-vdW-DF2 single point on a slab in our DFT code, with a search for lower electronic states, 3 runs (84 to 89 atoms): 16 to 286 s each on 16 vCPUs (AMD EPYC).", "r²SCAN+rVV10 single point on a slab in our DFT code, with a search for lower electronic states, 2 runs (84 to 89 atoms): 92 to 177 s each on 16 vCPUs (AMD EPYC).", "optB88-vdW single point on a slab in our DFT code, with a search for lower electronic states, 2 runs (84 to 89 atoms): 29 to 58 s each on 16 vCPUs (AMD EPYC).", "RPBE single point on a slab in our DFT code, with a search for lower electronic states, 2 runs (84 to 89 atoms): 41 to 50 s each on 16 vCPUs (AMD EPYC).", "searches for saddles and their ends with a learned potential, and not DFT (89 atoms): 28 s on one shared H100.", "rev-vdW-DF2 force constants of an adsorbate by finite differences in our DFT code (89 atoms): 483 s on 16 vCPUs (AMD EPYC)."]}